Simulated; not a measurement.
{"formula": "MgInRhO4", "space_group": "P4_122", "property": "quasiparticle band gap", "method": {"name": "G₀W₀ from r²SCAN with the DFT code's correction for the incomplete basis, without phonons or spin–orbit coupling, but for the values that name the coupling", "program": "The DFT code, with the basis correction from", "known_error": "In our tests on 13 compounds of Ru, Pd, Os, Ir or Pt, G₀W₀ from r²SCAN with the basis correction and the self-energy's diagonal alone missed 8 measured band gaps by 0.1 eV on average (by 13% in the median) and by 0.3 at worst, and was too wide in 5 and too narrow in 3. It lay from 0.12 eV below to 0.54 eV above the 5 measured optical gaps, which excitons can lower, and differed from them by 10% in the median. Spin–orbit coupling was included in those tests. No compound of Rh was in those tests. No compound in those tests contains O, or has a measured gap over 2 eV, so the error may be larger here."}, "notes": ["For the gap with spin–orbit coupling, each band edge is moved as the coupling moves it in r²SCAN.", "Excitons absorb light below this gap: by some tens of meV in a covalent semiconductor, by up to several tenths of an eV in an oxide, and by 1 to 4 eV where molecular ions or separate groups, such as NO₂⁻ or VO₄³⁻, hold them."], "structure": {"cell": {"a": 6.128, "c": 8.687}, "sites": [["Mg", "4a", 0, 0.2445, 0], ["In", "4c", 0.2524, 0.2524, 0.375], ["Rh", "4b", 0.5, 0.2461, 0], ["O", "8d", 0.0214, 0.253, 0.7613], ["O", "8d", 0.2516, 0.4725, 0.9852]], "relaxed_in": "r²SCAN", "starting_structure": "a calculated one from the Open Quantum Materials Database"}, "values": {"band_gap_eV": 2.57, "gap_type": "indirect", "valence_top_at": "M", "conduction_bottom_at": "Γ", "least_direct_gap_eV": 2.75, "least_direct_gap_at": "Γ", "numerical_error_eV": 0.25, "quasiparticle_weight_at_valence_top": 0.73, "quasiparticle_weight_at_conduction_bottom": 0.8, "gap_between_the_same_states_in_r²SCAN_eV": 1.3, "gap_between_the_same_states_with_bare_exchange_eV": 10.3, "band_gap_with_spin_orbit_eV": 2.56, "least_direct_gap_with_spin_orbit_eV": 2.75}, "ground_state": {"method": "r²SCAN", "program": "dft", "energy_above_hull_meV_per_atom": 9, "band_gap_eV": 1.3, "magnetic_order": "none"}, "notes_on_the_results": {"notes": ["On 32 k-points, with the screening and the empty bands cut off at 100 eV, G₀W₀'s gap is an unconverged 1.97 eV between the final edge states. Extrapolating the mesh, from 18 and 32 points, changes that by +0.01 eV. The DFT code's own correction for the incomplete basis, taken from two further runs on that finer mesh, one without it and one with it and with the program's own choice of bands and screening cutoff, changes it by +0.58 eV. The numerical error is about ±0.25 eV, mostly from the basis. The basis's share of that error isn't measured for this crystal, but is taken as 40% of the correction, and at least 0.25 eV.", "The compact d levels of Rh converge very slowly with the basis in GW, so where they form a band edge, the gap rests on the DFT code's correction for that basis, and may be off by a few tenths of an eV. Its accuracy isn't established for Rh, where the error may be larger.", "Spin–orbit coupling changes r²SCAN's gap by under 0.02 eV.", "As is usual, this G₀W₀ takes only the self-energy's diagonal, and linearises the quasiparticle equation. The weights Z are from the runs without the basis correction.", "The DFT code gives the quasiparticle levels and their correction for the basis, and our own scripts extrapolate them in k-points and interpolate them onto a denser mesh of k-points."]}, "run_times": {"this_property": ["G₀W₀@r²SCAN quasiparticle energies with their ground state, 2 runs (28 atoms, 869 bands, 100 eV screening cutoff): 49 s (18 k-points) and 2.0 min (32 k-points) on 16 vCPUs (Intel Xeon).", "r²SCAN single point with band energies, 2 runs (28 atoms, 36 k-points): 20 s (bands at 8 k-points) and 27 s (bands at 1 k-point) on 4 vCPUs (Intel Xeon).", "G₀W₀@r²SCAN quasiparticle energies without the basis correction, with their ground state (28 atoms, 32 k-points, 869 bands, 100 eV screening cutoff): 3.4 min on 4 vCPUs (Intel Xeon).", "G₀W₀@r²SCAN quasiparticle energies with the basis correction, with their ground state (28 atoms, 32 k-points, 580 bands, 100 eV screening cutoff): 3.5 min on 4 vCPUs (Intel Xeon).", "r²SCAN+SOC single point with band energies (28 atoms, 36 k-points, with a search for the band edges over many further k-points): 21 s on 16 vCPUs (AMD EPYC).", "Together these used 82 vCPU-minutes."]}}